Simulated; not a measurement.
{"formula": "Co2Pt", "space_group": "Cmcm", "property": "magnetocrystalline anisotropy and orbital moments", "method": {"name": "r²SCAN with spin–orbit coupling, in the projected form, by second variation, summed by tetrahedra, without the spins' canting", "program": "dft", "known_error": "On 20 ferromagnetic metals in our tests, given their measured structures and orders, it had the measured easy direction for 16 and the anisotropy constant within a factor of two for 10, but another order can reverse its sign. r²SCAN has no unique form for spins that can tilt. On 60 random magnets with small cells, in the DFT code but with smearing, older PAW data and coarser k-meshes, the spin–orbit part in its multicollinear form, which we trust less, differed from the projected form's by a median of 21%, and had the other sign for 6."}, "notes": ["The anisotropy field is 2K/M, the magnetic hardness is √(K/μ₀M²), and the bound on the energy product is for a coercivity as large as that field.", "With so heavy an element, second variation can be a third off a self-consistent result.", "The anisotropy is for 0 K, and includes the dipolar energy. We haven't tested the orbital moments against measurements.", "The remaining notes are on the crystal's structure and ground state.", "r²SCAN puts the magnetic metals Cr, Fe and Co too low in energy beside many of their compounds, so one that has been made can seem unstable, most of all where that element is among its competing phases.", "r²SCAN can give a metal moments that are too large, or that the real one lacks, and can choose the wrong order."], "values": {"anisotropy_constant_MJ_per_m3": 8.18, "anisotropy_energy_meV_per_magnetic_atom": 0.95, "easy_axis": "a", "hard_axis": "b", "direction_is_clear_of_the_k_point_error": true, "anisotropy_field_T": 16, "magnetic_hardness_parameter": 2.45, "bound_on_the_energy_product_kJ_per_m3": 340, "spin_magnetisation_T": 1.31, "orbital_moments_μB": {"spins along a": {"Co": 0.073, "Pt": 0.082}, "spins along c": {"Co": 0.067, "Pt": 0.098}}}, "structure": {"cell": {"a": 7.995, "b": 4.482, "c": 4.162}, "sites": [["Co", "8g", 0.1761, 0.1665, 0.25], ["Pt", "4c", 0, 0.6843, 0.25]], "relaxed_in": "r²SCAN", "starting_structure": "a calculated one from the Alexandria database"}, "ground_state": {"method": "r²SCAN", "program": "dft", "energy_above_hull_meV_per_atom": 40, "magnetic_order": "ferromagnetic"}, "notes_on_the_results": {"notes": ["Spin–orbit coupling is added to the collinear state by second variation. In r²SCAN the spin moments within atomic spheres are Co 2.06, Pt 0.37 μB. The magnetic atoms are taken to be those of Co.", "The easiest direction is a. Spins along c cost 0.95 meV per magnetic atom more, and along b, the hardest, 1.29. The barrier between the first two is K = 8.18 MJ/m³, to within about 0.26 from the k-points and how they are summed.", "In meV per magnetic atom, the energy along c less that along a is made of +0.94 from spin–orbit coupling in second variation with smearing, +0.03 from removing the smearing and −0.01 from the dipolar fields between the atoms (without a sample's shape). Half the change in each element's spin–orbit energy is Co −0.08, Pt +0.98. That splits what two elements cause together equally between them, and would add up to the first part if second order were exact.", "Orbital moments are means over a site's atoms, projected on orthogonalised (Löwdin) atomic orbitals, in second variation, and positive where parallel to the atom's spin.", "The dipolar part is summed over the spin density of the run without spin–orbit coupling. It leaves out each atom's field on itself, taking an atom to be all the points that lie nearest to it.", "In its projected form, r²SCAN sees the spin density only along the direction that is being tested, so a tilt of the spins away from that direction has no exchange field. Symmetry lets the spins cant when they lie along some of these directions. The projected form leaves out the energy of that canting, which can exceed the whole anisotropy, and reverse its sign.", "The finest k-mesh has 5,184 points. The directions' energies are summed on it by tetrahedra, which have no smearing but converge more slowly with the k-mesh. The density, the spin and orbital moments and the elements' shares have a Gaussian smearing of 0.1 eV. The PAW data and the cutoff, of 627 eV, are the defaults of the DFT code."]}, "run_times": {"this_property": ["r²SCAN single point (6 atoms, 648 k-points, spin-polarised): 17 s on 4 vCPUs (Intel Xeon).", "NumPy and SciPy, dipolar sum over the spin density: 2 s on 4 vCPUs (Intel Xeon).", "r²SCAN single point with force-theorem magnetic anisotropy, continued from the converged state (6 atoms, 648 k-points, 5,184-point k-mesh for the non-self-consistent bands, spin-polarised): 3.4 min on 4 vCPUs (Intel Xeon).", "Together these used 15 vCPU-minutes."]}}